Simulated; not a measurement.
{"formula": "W7MoSe16", "space_group": "P-6m2", "property": "core-level shift in X-ray photoemission", "of": {"line": "Mo 3d", "reference": "molybdenum, in space group 229"}, "method": {"name": "r²SCAN without spin–orbit coupling, with a core electron taken out of one atom in a supercell of 72 atoms, and the valence electrons relaxed (ΔSCF). Our own script subtracts the reference crystal's result", "program": "VASP 6.6.1, with our DFT code and pydefect 0.10.1 for a charged supercell's images", "known_error": "In our tests on 31 lines of mostly covalent crystals with a gap and no oxygen or halogen, it missed the measured shifts by 0.3 eV on average, usually too high, and by about 0.9 in diamond, AlN and ZnS, while in ionic oxides most shifts were about 1 eV too high."}, "notes": ["The hole leaves the supercell charged. The screening part includes a correction of +0.14 eV for its periodic images, with the electrons' permittivity of 6.4 to 14.6 that our DFT code gives in r²SCAN.", "Counted from the valence band's top, as the known error's measurements of such crystals are too, a shift tells as much of that top as of the atom's charge. Counted from the Fermi level, as most spectra are, the line would lie higher by up to that top's real distance from the conduction band. The top is r²SCAN's, whose error differs between kinds of state, so a small shift between two crystals with unlike tops may be the functional's.", "A positive shift is a higher binding energy than the reference's. The initial-state part is from the level's depth in the ground state, and the screening part is positive where the hole is screened less well than in the reference. Satellites, vibrations and surfaces are left out.", "The level's depth is from the crystal's own cell, and the screening part from two runs of the supercell with the same settings, with the hole and without. There the hole's atom is a species of its own, and the others may have softer PAW files.", "The reference was calculated at its measured structure."], "caution": "The crystal's structure or ground state is in some doubt; see the notes after the results.", "structure": {"cell": {"a": 6.602, "c": 13.143}, "sites": [["W", "1a", 0, 0, 0], ["W", "3j", 0.5, 0.5, 0], ["W", "3k", 0.8327, 0.1673, 0.5], ["Mo", "1d", "1/3", "2/3", 0.5], ["Se", "2g", 0, 0, 0.3737], ["Se", "2h", "1/3", "2/3", 0.1267], ["Se", "6n", 0.5001, 0.4999, 0.3734], ["Se", "6n", 0.8333, 0.1667, 0.1267]], "relaxed_in": "r²SCAN+rVV10", "starting_structure": "an ordered model of a disordered alloy, made by putting other elements into a structure from the Materials Project or the Crystallography Open Database and relaxing it with the learned potential PET-OMat"}, "values": {"binding_energy_from_the_valence_band_top_eV": 228.22, "binding_energy_shift_eV": 0.32, "initial_state_part_eV": 0.19, "screening_part_eV": 0.13, "counted_from": "the valence band's top", "reference_counted_from": "the Fermi level"}, "ground_state": {"method": "r²SCAN+rVV10", "program": "our DFT code", "energy_above_hull_meV_per_atom": 0, "magnetic_order": "none"}, "notes_on_the_results": {"notes": ["The remaining notes are on the crystal's structure and ground state.", "At its size, the gap in r²SCAN+rVV10 is typically 20 to 40% too narrow, by our tests, and can be under half the real one."]}, "run_times": {"this_property": ["Our DFT code, r²SCAN DFPT permittivity and Born charges with their ground state (24 atoms, 81 k-points, further k-points of its own for the field's response): 64 s on 16 vCPUs (AMD EPYC).", "pydefect, image-charge correction: 2 s on 4 vCPUs (AMD EPYC).", "Its runs, timed or not, include those on its reference."]}}